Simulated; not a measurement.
{"formula": "Mn2Al3", "space_group": "P-1", "property": "magnetic moments under pressure", "method": {"name": "r²SCAN, from cells of slightly less and more volume with the shape and atoms relaxed, at 0 K", "program": "dft", "known_error": "In our tests of r²SCAN on three strongly magnetic metals, the net moment's fall with pressure was within 12% of the measured one in two of them, but three times too small in YFe₂, and in 29 crystals whose d ln m/d ln V was 1 or more, another meta-GGA found no magnetic order in half, and typically differed by a factor of two in the rest."}, "notes": ["r²SCAN can give V, Cr or Mn moments that are too large, or that the real metal lacks, and may then make it far too soft. In one test, on ten metals in which a third or more of the atoms were of those elements and had at least 1 μB, three bulk moduli were 24 to 43% below the measured ones, and the rest within 18%.", "The remaining notes are on the crystal's structure and ground state.", "r²SCAN can give a metal moments that are too large, or that the real one lacks, and can choose the wrong order.", "r²SCAN's large moments on Mn made several metals' volumes over 5% too large in our tests."], "caution": "The crystal's structure or ground state is in some doubt; see the notes after the results.", "structure": {"cell": {"a": 4.748, "b": 4.77, "c": 7.096, "alpha": 82.78, "beta": 71.03, "gamma": 68.47}, "sites": [["Mn", "2i", 0.0457, 0.2525, 0.4056], ["Mn", "2i", 0.3379, 0.7562, 0.8094], ["Al", "2i", 0.1445, 0.7518, 0.208], ["Al", "2i", 0.2472, 0.2523, 0.0071], ["Al", "2i", 0.4561, 0.2493, 0.5936]], "relaxed_in": "r²SCAN", "starting_structure": "a calculated one from the Alexandria database"}, "values": {"log_moment_slope_with_log_volume": 1.14, "hydrostatic_bulk_modulus_GPa": 95.7}, "ground_state": {"method": "r²SCAN", "program": "dft", "energy_above_hull_meV_per_atom": 31, "magnetic_order": "antiferromagnetic"}, "notes_on_the_results": {"notes": ["With 2% less and more volume (steps of 0.02 in ln V), and the shape and atoms relaxed, in the same magnetic order, the pressure changes by +2.01 and −1.82 GPa, which is a bulk modulus of 95.7 GPa. Each 1% of volume changes a by 0.31%, b by 0.32% and c by 0.34%, and the angles too.", "The integral of the spin density's size, which is 1.42 μB per atom, changes by −2.31% when squeezed and by +2.27% when stretched, so d ln m/d ln V is 1.14.", "The remaining notes are on the crystal's structure and ground state.", "The crystal's relaxation began in space group Fdd2 with 10 atoms in the primitive cell, and didn't keep that symmetry.", "Against the structure on which the magnetic orders were first compared, the lowest one's relaxation strains the crystal by up to 7.5% and shifts atoms by up to 0.34 Å."]}, "run_times": {"this_property": ["r²SCAN relaxation in a fixed cell, 9 runs (20 atoms, 315 k-points, spin-polarised): from 83 s (3 steps) to 3.0 min (4 steps) on 16 vCPUs, summing to 18 min."]}}